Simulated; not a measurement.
{"material": "amorphous Ge₇₉Bi₂₁ oxide", "family": "optical oxide films and glasses", "design": {"base": "Ge", "second": "Bi", "second_percent": 21, "third": null, "third_percent": 0, "fourth": null, "fourth_percent": 0}, "nominal_atomic_percent": {"Bi": 7.25, "Ge": 27.29, "O": 65.46}, "method": "One cell of this glass, which learned potentials quenched from the melt and DFT then relaxed. One cell's values scatter about the glass's. Springs kept the hot anions from pairing. So fast a quench leaves more disorder than a real glass has, and the composition may really crystallise or unmix. VASP then calculated the cells in r²SCAN+rVV10 at one k-point, without spin. A cell counts as relaxed if no force is over 0.15 eV/Å. A learned potential proposes how the ions follow a strain or a field, and directions in which it slides are pinned. That can leave one cell's modulus a fifth too high. The moduli are Voigt's averages, an upper bound. Neighbours are counted within 1.32 times the cation's usual distance to its three nearest anions, and their means are over the cations. The mean bond length averages each kind of bond's median. The formation energy is from the elements' crystals and molecules, whose runs had their own cutoff and k-meshes, with no correction. The electrons' responses are plain r²SCAN's. The spectrum is of independent electrons on a finer mesh, with the empty bands raised by HSE06's shift. Tauc's line is fitted where α is 30,000 to 200,000 per cm, and no gap is given where it ends well below the cells' lowest transitions. The index is at 633 nm, from ε∞ in a finite field, with that spectrum's dispersion.", "check_against_measurements": {"summary": "Against measurements on dense films and bulk glasses of oxides and oxynitrides, this method's mean error, and its root-mean-square error in a change, were: density 1% low and 5% (45 cases); Young's modulus 18% low and 21% (29 cases); index 1% high and 3% (34 cases); dielectric constant κ 3% low and 37% (76 cases); Tauc gap 13% low and 23% (31 cases, and 1 with no value). Over amorphous materials of all sorts, they were 1% high and 2% for 50 bond lengths, and 1% high and 13% for 53 coordination numbers. No formation energy or thermal conductivity was compared.", "properties": {"density": {"bar": "met", "least_change_taken_as_resolved": "12%"}, "Young's modulus": {"bar": "missed, with an error in a change of 21% (23% among films), against a bar of 11% and 64% for predicting no change", "least_change_taken_as_resolved": "26%"}, "refractive index": {"bar": "missed, with an error in a change of 4.1% among films, against a bar of 3.5% and 19% for predicting no change", "least_change_taken_as_resolved": "7%"}, "dielectric constant κ": {"bar": "missed, with an error in a change of 37% (45% among films), against a bar of 15% and 90% for predicting no change", "least_change_taken_as_resolved": "57%"}, "Tauc gap": {"bar": "missed, with an error in a change of 23%, against a bar of 9% and 39% for predicting no change", "least_change_taken_as_resolved": "26%"}, "mean bond length": {"bar": "missed, with an error in a change of 2.7% among films, against a bar of 2% and 22% for predicting no change", "least_change_taken_as_resolved": "4%"}, "mean coordination number": {"bar": "missed, with an error in a change of 13% (15% among films), against a bar of 10% and 69% for predicting no change", "least_change_taken_as_resolved": "17%"}}}, "atoms_in_the_cell": {"Bi": 8, "Ge": 27, "O": 66}, "density_g_per_cm3": 5.044, "youngs_modulus_gpa": 42.933, "mean_coordination": 4.343, "mean_bond_length_angstrom": 1.898, "formation_energy_ev_per_atom": -1.651, "bulk_modulus_gpa": 35.849, "shear_modulus_gpa": 16.508, "failures": [], "structure_from_the_learned_potential": {"cubic_cell_side_angstrom": 11.618, "positions_angstrom": {"Bi": [[6.745, 7.147, 1.574], [1.285, 6.916, 2.967], [11.437, 0.112, 2.467], [8.075, 10.077, 3.809], [7.282, 1.973, 3.764], [6.405, 3.874, 6.87], [4.819, 5.597, 10.352], [4.533, 10.742, 1.793]], "Ge": [[2.896, 11.119, 6.266], [4.2, 6.887, 7.216], [8.318, 10.602, 0.806], [10.692, 3.542, 8.827], [5.388, 9.237, 5.602], [10.25, 2.606, 11.553], [10.857, 3.94, 4.653], [0.982, 2.665, 6.868], [2.171, 0.623, 9.012], [2.785, 8.112, 0.151], [11.396, 10.581, 5.82], [8.934, 6.108, 5.924], [9.188, 4.367, 2.344], [9.641, 7.15, 3.032], [10.299, 6.582, 8.527], [9.486, 9.133, 10.044], [0.627, 10.186, 11.044], [7.419, 1.57, 10.851], [5.207, 4.776, 3.735], [8.993, 1.135, 7.067], [5.132, 8.677, 9.867], [2.447, 3.859, 4.657], [7.197, 10.403, 8.14], [0.971, 7.682, 6.506], [4.498, 1.773, 10.7], [3.661, 1.107, 3.883], [5.981, 3.626, 1.071]], "O": [[9.361, 11.058, 2.151], [8.606, 6.115, 1.88], [5.92, 9.378, 3.977], [11.403, 2.891, 10.28], [0.903, 4.573, 4.235], [10.64, 1.186, 0.757], [5.288, 0.937, 3.206], [4.835, 3.755, 2.373], [10.113, 4.049, 0.91], [8.004, 11.563, 11.002], [8.998, 6.968, 7.43], [1.427, 8.631, 10.776], [5.466, 7.628, 6.272], [4.818, 5.274, 7.517], [7.463, 3.823, 2.491], [0.973, 1.259, 7.905], [8.414, 8.437, 2.602], [7.923, 1.906, 5.888], [10.215, 7.57, 9.944], [8.462, 9.33, 8.651], [7.398, 5.307, 5.804], [3.684, 9.644, 5.765], [11.105, 7.71, 2.287], [9.713, 3.03, 3.567], [6.04, 1.717, 9.791], [2.619, 7.056, 6.541], [6.634, 10.175, 6.487], [5.829, 3.428, 4.819], [2.534, 3.238, 6.287], [9.863, 5.02, 9.176], [0.476, 3.964, 7.892], [4.279, 0.506, 0.206], [1.324, 11.428, 5.541], [3.863, 0.818, 5.617], [6.778, 2.054, 0.825], [2.706, 2.534, 3.565], [9.127, 7.369, 4.74], [0.23, 6.695, 7.74], [11.492, 2.464, 5.515], [0.462, 10.305, 1.135], [5.815, 10.124, 9.197], [3.632, 5.14, 4.45], [4.082, 7.698, 8.806], [4.63, 3.382, 11.424], [2.857, 11.48, 2.98], [5.989, 6.247, 3.355], [2.997, 11.052, 8.011], [9.632, 2.497, 7.92], [10.76, 10.322, 10.117], [0.574, 7.572, 4.826], [0.38, 9.312, 6.92], [7.835, 0.406, 8.196], [10.273, 5.373, 3.41], [8.748, 2.634, 10.568], [6.114, 7.39, 10.516], [2.616, 8.381, 1.857], [8.634, 9.089, 11.589], [10.684, 10.307, 4.272], [6.32, 5.218, 0.373], [3.291, 6.448, 11.521], [1.587, 11.534, 10.465], [6.925, 10.523, 1.859], [4.124, 9.194, 11.222], [3.272, 1.908, 9.463], [10.14, 4.83, 6.001], [10.128, 11.483, 6.691]]}}, "structure_relaxed_by_dft": {"cubic_cell_side_angstrom": 11.557, "positions_angstrom": {"Bi": [[6.752, 7.133, 1.494], [1.375, 6.867, 2.976], [11.409, 0.131, 2.499], [8.074, 9.99, 3.842], [7.231, 1.923, 3.693], [6.424, 3.791, 6.826], [4.795, 5.545, 10.273], [4.524, 10.634, 1.815]], "Ge": [[2.873, 11.057, 6.249], [4.19, 6.807, 7.162], [8.275, 10.579, 0.843], [10.637, 3.546, 8.768], [5.335, 9.182, 5.561], [10.239, 2.55, 11.477], [10.795, 3.916, 4.645], [0.977, 2.622, 6.84], [2.126, 0.613, 9.002], [2.761, 8.064, 0.155], [11.337, 10.526, 5.807], [8.856, 6.087, 5.863], [9.146, 4.327, 2.327], [9.648, 7.111, 2.978], [10.195, 6.569, 8.478], [9.41, 9.122, 9.994], [0.589, 10.141, 11.027], [7.385, 1.563, 10.765], [5.234, 4.78, 3.735], [8.941, 1.139, 7.026], [5.103, 8.637, 9.805], [2.471, 3.861, 4.684], [7.126, 10.387, 8.099], [0.978, 7.648, 6.477], [4.464, 1.754, 10.649], [3.608, 1.1, 3.841], [5.953, 3.62, 1.072]], "O": [[9.26, 11.133, 2.211], [8.602, 6.072, 1.836], [5.854, 9.358, 3.932], [11.381, 2.88, 10.201], [0.916, 4.589, 4.303], [10.661, 1.095, 0.677], [5.232, 0.924, 3.143], [4.791, 3.781, 2.364], [10.101, 3.975, 0.919], [7.961, 11.493, 10.937], [8.883, 6.948, 7.379], [1.4, 8.589, 10.724], [5.454, 7.569, 6.226], [4.829, 5.206, 7.502], [7.404, 3.823, 2.493], [0.905, 1.228, 7.901], [8.453, 8.426, 2.532], [7.863, 1.885, 5.838], [10.13, 7.55, 9.901], [8.385, 9.294, 8.595], [7.326, 5.27, 5.691], [3.618, 9.546, 5.768], [11.131, 7.605, 2.217], [9.665, 2.979, 3.545], [6.002, 1.747, 9.71], [2.585, 6.919, 6.517], [6.582, 10.14, 6.438], [5.795, 3.367, 4.783], [2.558, 3.162, 6.291], [9.773, 5.003, 9.129], [0.486, 3.962, 7.827], [4.306, 0.456, 0.187], [1.305, 11.406, 5.52], [3.877, 0.777, 5.57], [6.773, 2.049, 0.819], [2.671, 2.549, 3.554], [9.099, 7.363, 4.687], [0.183, 6.66, 7.677], [11.416, 2.421, 5.489], [0.391, 10.186, 1.185], [5.738, 10.121, 9.148], [3.663, 5.142, 4.494], [4.057, 7.649, 8.745], [4.598, 3.367, 11.375], [2.78, 11.412, 2.947], [5.952, 6.279, 3.307], [2.972, 10.994, 7.996], [9.55, 2.529, 7.85], [10.693, 10.307, 10.049], [0.619, 7.649, 4.778], [0.394, 9.282, 6.922], [7.775, 0.449, 8.177], [10.227, 5.324, 3.409], [8.731, 2.615, 10.496], [6.121, 7.361, 10.435], [2.638, 8.364, 1.872], [8.597, 9.063, 11.557], [10.626, 10.261, 4.245], [6.32, 5.198, 0.34], [3.277, 6.403, 11.481], [1.583, 11.482, 10.484], [6.868, 10.461, 1.868], [4.109, 9.141, 11.178], [3.225, 1.913, 9.422], [10.054, 4.799, 5.991], [10.033, 11.386, 6.668]]}}, "run_times": ["melt and quench on the learned potential PET-MAD-S 1.6 (with VASP's single points, to correct its pressure), 6 runs (96 to 104 atoms): 7,248 to 10,034 s each on 4 vCPUs (AMD EPYC, Intel Xeon).", "r²SCAN+rVV10 relaxation in VASP, 6 runs (96 to 104 atoms): 1,198 to 3,426 s each on 16 vCPUs (AMD EPYC, Intel Xeon).", "r²SCAN response to a field in VASP, 4 runs (96 to 101 atoms): 2,766 to 6,094 s each on 16 vCPUs (AMD EPYC).", "r²SCAN response to a field in VASP (again, by damped steps, as the Born charges had missed their sum rule), 4 runs (96 to 101 atoms): 2,970 to 4,697 s each on 16 vCPUs (AMD EPYC, Intel Xeon).", "r²SCAN+rVV10 force constants in VASP, 4 runs (96 to 101 atoms): 971 to 1,876 s each on 16 vCPUs (AMD EPYC, Intel Xeon).", "r²SCAN+rVV10 elastic constants in VASP, 6 runs (96 to 104 atoms): 1,952 to 3,095 s each on 16 vCPUs (AMD EPYC, Intel Xeon).", "HSE06 levels in VASP, 4 runs (96 to 101 atoms): 275 to 483 s each on 16 vCPUs (AMD EPYC, Intel Xeon).", "r²SCAN optical spectrum in VASP, 4 runs (96 to 101 atoms): 644 to 1,496 s each on 16 vCPUs (AMD EPYC, Intel Xeon)."]}